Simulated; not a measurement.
{"formula": "CuIn2GeO6", "space_group": "P1", "property": "refractive index and optical absorption", "method": {"name": "r²SCAN by independent particles, moved to HSE06's gap, without excitons, local fields, phonons or spin–orbit coupling", "program": "dft", "known_error": "We have no test on magnets, and in our tests on 54 other crystals with direct gaps over 1.2 eV, it missed the refractive index measured below the gap by 3% on average."}, "notes": ["Spin–orbit coupling, which is left out, may change the gap and this spectrum.", "The onsets share the error of HSE06's gap. In our tests on nine magnetic oxides of copper, HSE06's gap was always wider than the measured one, by 1.4 eV on average.", "The remaining notes are on the crystal's structure and ground state.", "r²SCAN can choose the wrong magnetic order, or give one to a crystal that really has none."], "caution": "Some of these results are doubtful; see the notes after them.", "values": {"refractive_index_at_long_wavelengths": 2.02, "electronic_permittivity": 4.09, "refractive_index_at_589_nm": 2.08, "refractive_index_at_589_nm_by_polarisation": {"at 65° from b": 2.02, "at 14° from c": 2.1, "at 27° from a": 2.13}, "birefringence_at_long_wavelengths": 0.101, "birefringence_at_589_nm": 0.115, "abbe_number": 19, "onset_of_direct_absorption_at_1_per_μm_eV": 3.1, "onset_above_band_gap_eV": 0.0, "onset_of_direct_absorption_at_10_per_μm_eV": 3.15, "direct_absorption_at_589_nm_per_μm": 0, "efficiency_of_an_ideal_solar_cell_0.5_μm_thick_by_direct_absorption_percent": 2.6}, "structure": {"cell": {"a": 5.141, "b": 5.301, "c": 5.405, "alpha": 62.79, "beta": 89.8, "gamma": 61.77}, "sites": [["Cu", "1a", 0, 0, 0], ["In", "1a", 0.2142, 0.5565, 0.646], ["In", "1a", 0.7302, 0.5437, 0.1609], ["Ge", "1a", 0.5074, 0.9778, 0.5232], ["O", "1a", 0.1508, 0.0712, 0.3078], ["O", "1a", 0.297, 0.0714, 0.801], ["O", "1a", 0.423, 0.4077, 0.3387], ["O", "1a", 0.6108, 0.5302, 0.7788], ["O", "1a", 0.7792, 0.8295, 0.3109], ["O", "1a", 0.8831, 0.8172, 0.8079]], "relaxed_in": "r²SCAN", "starting_structure": "a calculated one from the Alexandria database"}, "ground_state": {"method": "r²SCAN", "program": "dft", "energy_above_hull_meV_per_atom": 78, "magnetic_order": "antiferromagnetic"}, "notes_on_the_results": {"notes": ["Every transition is moved up by 1.90 eV, which makes the least direct gap 3.10 eV, as in HSE06. That is also its band gap.", "The transition across r²SCAN's least direct gap is weak: its Kane energy 2|p|²/m is 0.05 eV, as a mean over polarisations. No transition at that point up to 3.0 eV higher has a mean Kane energy of 1 eV. But absorption is strong just above that gap, so the transition across the least direct gap doesn't describe the edge.", "The polarisations' onsets lie close together: their spread, from where one reaches 1 per μm to where all do, is 0.02 eV.", "Up to 10 eV, the mean ε₂, smoothed by 0.1 eV, has peaks of 0.77 at 3.2 eV, 0.71 at 3.8 eV, 1.9 at 4.4 eV and 2.4 at 5.3 eV.", "Sunlight (AM1.5G) offers 1.3 mA/cm² above the band gap of 3.10 eV, of which a film 500 nm thick on a mirror, with no reflection at its front, absorbs 1.0. With only the radiative loss of a perfect absorber with that gap, a film's efficiency would be 2.6%. That is as uncertain as the absorption near the edge.", "The shift exceeds the gap that it corrects, so the strength of the absorption near the edge is uncertain. Where that absorption is strong, the index is uncertain too, even at long wavelengths. In a magnet one shift for all transitions is crude, and those within an ion's own shell, which colour many such crystals, are missing.", "The remaining notes are on the crystal's structure and ground state.", "Without a U, the gap in r²SCAN of a compound with moments on an open d shell can be several times too narrow."]}, "run_times": {"this_property": ["HSE06 single point with band energies (20 atoms, 32 k-points, bands at 3 k-points, spin-polarised): 66 s on 16 vCPUs (AMD EPYC).", "r²SCAN single point with independent-particle optics (20 atoms, 192 k-points, 96-point k-mesh for the optics, 148 bands, k·p interpolation between the k-points, spin-polarised): 85 s on 16 vCPUs (AMD EPYC).", "r²SCAN single point with independent-particle optics (20 atoms, 192 k-points, 1 k-point for the optics, 25 empty bands, spin-polarised): 98 s on 16 vCPUs (AMD EPYC).", "Together these used 66 vCPU-minutes."]}}